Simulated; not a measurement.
{"material": "amorphous SiO₂/largely crystalline HfO₂ with an oxide layer of 50% Bi and 50% Sc, at 3.6×10¹⁴ cations/cm²", "family": "thinner and thicker dipole layers between amorphous silica and largely crystalline hafnia", "design": {"dopant": "Sc", "codopant": "Bi", "share": 50, "cations": 4}, "added_cations_1e14_per_cm2": {"Bi": 1.81, "Sc": 1.81}, "method": "Learned potentials made this structure. NEP89 quenched the two films, and PET-MAD relaxed them, and then, with every mass set to 25 u, melted the middle of the stack at 5000 K, held it at 3200 K for 4.5 ps, cooled it to 1400 K in 9 ps and then to 100 K, and relaxed it. r²SCAN at 500 eV (PAW, Γ point, dipole correction) then relaxed it for up to 12 steps, towards 0.12 eV/Å. Atoms tagged 0 stayed where the potentials put them, and those tagged 2 moved as one body. The undoped stacks' and crystalline oxides' values were calculated beforehand in the DFT code, with the same PAW files. A threshold shift is the vacuum step of a blank, which is the same stack with a layer of HfO₂, less this stack's. The blank's layer has as many cations as this one. What HSE06 adds to the blank is taken from a blank with eight. No cell was tested for whether bonds still join the silica to the hafnia.", "check_against_measurements": "At this dose the method failed its check. With La, Al and Y, mean shifts from the blank were 0.165 V off, where predicting no shift gives 0.166, though the three came out in the measured order. From the stack with no layer, which wasn't the check's zero, they were 0.05 V off. The measured values were interpolated or scaled from other doses, and the other elements and quantities are unchecked at this one. No measured shift was compared for Bi. Measured with Sc alone, in other stacks: −0.05 V for a whole film of its oxide, with fixed charge taken out (Adachi et al., ECS Transactions 11(4), 157, 2007).", "limits": "There is no silicon channel, gate metal or fixed charge, and the layer was put at the interface by hand. The potentials have no explicit long-range electrostatics. PET-MAD's energies favour large dipoles more than r²SCAN's do, so it probably exaggerates differences between layers. The slab's free faces can set its gap. The melt's height is fixed by an assumed volume for each oxide, which the added thickness mostly repeats.", "note": "This is one small glass. Its step scatters from glass to glass by 0.6 to 1.2 V, depending on the layer, so only the mean of many is a prediction. A state's shares are as the DFT code divides it among the atoms, and another division would give other shares.", "zero_of_the_shifts": "The blank only adds HfO₂ to HfO₂, which should shift nothing, yet its vacuum step lies 0.21 ± 0.05 V from that of the stack with no layer, for an unknown cause. So the zero of these shifts is unsure by about that much, and those from the blank were mostly more negative than the measured ones.", "threshold_shift_of_all_cells_V": {"mean": -0.332, "standard_error": 0.062, "cells": 126, "mean_from_the_stack_with_no_layer": -0.119}, "r2SCAN": {"vacuum_step_hafnia_less_silica_eV": -1.169, "slab_gap_eV": 3.973, "highest_filled_state_shares": {"O": 0.92, "Si": 0.0, "Hf": 0.04, "Bi": 0.0, "Sc": 0.04}, "lowest_empty_state_shares": {"O": 0.45, "Si": 0.03, "Hf": 0.05, "Bi": 0.46, "Sc": 0.01}, "threshold_shift_V": -0.499, "largest_force_left_eV_per_angstrom": 0.103, "dopants": {"Bi": {"effective_coordination_number": 3.38, "oxygen_bond_angstrom": 2.138, "share_of_its_oxygens_on_Si": 0.62, "share_of_its_oxygens_on_Hf": 0.5}, "Sc": {"effective_coordination_number": 4.87, "oxygen_bond_angstrom": 2.069, "share_of_its_oxygens_on_Si": 0.27, "share_of_its_oxygens_on_Hf": 0.91}}, "Si_O_Si_bridges": 43, "oxygens_on_one_Si": 10, "O_O_bonds": 0}, "structure_from_the_learned_potentials": {"cell_angstrom": [10.5, 10.5, 28.0], "elements": "O O O Si O O Si O O Si Si Si O O Si Si O Si O Si O Si Si Si O O Si O Si O O O Si Si O O Si O O Si O O Si O O O O O O O O O O Si O Si Si O O Si O O O O O O O O Si O O O O O O O Hf Hf Hf Hf Hf Hf O Hf O Hf O O O O Hf O Hf O O O Hf O O Hf O O O O O O Hf Hf O O O O Hf Hf O O O O O O O O O O Hf O O O O O Hf Hf Hf Hf O Hf O Hf O O O O O Hf O O Bi Sc O Bi O O O Sc", "tags": "1001000010000011101111011111001000101000010000101111001100011000011101012112222121111112122211222211221111112121212121112122212122112222121212211111111111", "positions_angstrom": [[0.978, 0.427, 12.844], [1.394, 6.51, 7.538], [8.62, 4.161, 5.281], [0.706, 6.872, 11.206], [8.257, 10.079, 8.821], [5.277, 7.773, 5.753], [3.845, 8.242, 6.321], [9.301, 0.424, 6.719], [5.062, 8.459, 10.228], [4.896, 7.31, 9.031], [1.675, 0.043, 8.907], [8.517, 4.153, 8.409], [9.757, 8.275, 7.452], [2.667, 0.768, 7.87], [8.359, 0.015, 10.419], [7.513, 2.896, 10.529], [6.356, 3.148, 11.671], [6.628, 7.547, 6.607], [4.464, 6.008, 9.875], [4.451, 0.668, 13.68], [4.304, 2.132, 10.204], [7.082, 4.783, 14.176], [4.367, 3.67, 6.324], [5.698, 9.103, 11.615], [9.745, 9.941, 11.02], [10.155, 5.653, 15.151], [10.113, 4.963, 13.679], [1.054, 8.334, 11.845], [2.022, 5.938, 6.156], [6.277, 7.185, 8.174], [7.0, 9.994, 11.141], [3.202, 4.806, 6.189], [3.911, 0.792, 6.859], [8.727, 9.536, 7.37], [6.654, 2.416, 9.276], [3.847, 7.892, 7.925], [0.784, 9.939, 11.599], [3.892, 2.138, 5.901], [4.679, 3.568, 7.913], [0.535, 7.675, 8.259], [0.061, 2.708, 6.45], [8.505, 4.608, 13.396], [7.195, 4.681, 5.951], [7.486, 8.92, 6.539], [1.434, 8.998, 8.503], [0.747, 5.16, 5.439], [0.51, 3.56, 13.736], [3.81, 9.864, 6.078], [10.484, 7.132, 9.738], [8.421, 1.612, 10.915], [6.145, 8.021, 12.69], [3.121, 0.713, 14.652], [7.202, 4.192, 7.489], [10.064, 4.243, 6.101], [3.584, 6.484, 12.634], [3.501, 5.778, 11.171], [5.148, 2.332, 8.842], [7.341, 6.294, 5.89], [0.371, 0.977, 8.705], [4.735, 2.884, 11.57], [1.886, 10.495, 10.499], [2.702, 7.331, 5.566], [9.688, 4.899, 7.552], [8.979, 2.593, 8.526], [5.714, 4.137, 5.473], [2.001, 6.031, 10.676], [3.798, 4.208, 11.564], [8.195, 4.324, 10.021], [9.943, 1.676, 7.574], [4.804, 4.123, 17.055], [5.21, 1.019, 7.855], [4.31, 2.139, 12.926], [10.032, 0.808, 22.719], [5.803, 0.638, 14.606], [2.754, 7.244, 18.296], [1.283, 3.201, 20.703], [3.035, 4.619, 21.184], [1.283, 1.956, 22.291], [8.288, 7.201, 22.294], [9.906, 5.506, 17.171], [6.535, 4.62, 21.184], [8.232, 2.851, 18.63], [10.373, 7.275, 18.053], [8.469, 8.323, 18.565], [4.628, 10.108, 12.433], [1.173, 1.714, 14.371], [5.198, 6.567, 17.955], [8.294, 8.45, 20.712], [1.418, 4.756, 17.105], [1.284, 5.729, 20.904], [10.036, 9.865, 21.197], [1.286, 8.45, 20.711], [1.352, 3.113, 18.407], [5.754, 5.264, 13.365], [10.039, 8.497, 22.673], [3.034, 8.499, 22.667], [8.284, 1.954, 22.289], [3.032, 3.251, 22.659], [6.45, 8.756, 15.594], [6.583, 5.268, 17.225], [10.033, 3.25, 22.664], [4.783, 0.48, 20.9], [10.026, 9.644, 19.116], [4.386, 9.423, 16.953], [6.507, 9.229, 18.751], [4.914, 1.349, 17.055], [4.56, 8.369, 18.574], [3.331, 5.57, 17.389], [4.786, 5.733, 20.896], [6.705, 3.396, 14.901], [6.532, 3.25, 22.655], [3.058, 4.388, 19.058], [3.032, 9.867, 21.193], [6.346, 10.318, 16.762], [3.039, 6.056, 22.712], [6.582, 4.268, 19.038], [8.286, 0.477, 20.905], [10.084, 4.382, 18.994], [1.202, 9.858, 17.014], [1.474, 2.006, 16.446], [3.034, 0.81, 22.715], [8.042, 6.528, 17.859], [1.282, 0.478, 20.906], [4.781, 3.207, 20.7], [6.534, 9.868, 21.192], [6.66, 1.696, 18.858], [6.536, 6.057, 22.711], [2.952, 1.879, 18.614], [8.29, 3.201, 20.703], [8.287, 5.73, 20.9], [9.961, 0.427, 16.942], [4.874, 2.696, 18.558], [4.782, 1.956, 22.285], [4.787, 7.203, 22.29], [10.035, 6.055, 22.716], [10.036, 4.616, 21.188], [8.52, 9.518, 17.024], [1.286, 7.202, 22.295], [7.855, 1.323, 16.436], [6.537, 8.499, 22.664], [3.008, 9.678, 19.125], [4.785, 8.455, 20.708], [6.532, 0.81, 22.713], [1.282, 8.625, 18.591], [3.98, 6.332, 15.496], [10.034, 1.871, 18.349], [3.756, 4.885, 14.011], [5.711, 7.416, 14.487], [0.036, 5.941, 12.396], [7.717, 1.656, 14.364], [8.352, 4.105, 17.035], [10.016, 0.926, 15.02], [7.063, 5.967, 15.316], [3.058, 0.567, 16.98]]}, "structure_after_r2SCAN": {"cell_angstrom": [10.5, 10.5, 28.0], "elements": "O O O Si O O Si O O Si Si Si O O Si Si O Si O Si O Si Si Si O O Si O Si O O O Si Si O O Si O O Si O O Si O O O O O O O O O O Si O Si Si O O Si O O O O O O O O Si O O O O O O O Hf Hf Hf Hf Hf Hf O Hf O Hf O O O O Hf O Hf O O O Hf O O Hf O O O O O O Hf Hf O O O O Hf Hf O O O O O O O O O O Hf O O O O O Hf Hf Hf Hf O Hf O Hf O O O O O Hf O O Bi Sc O Bi O O O Sc", "tags": "1001000010000011101111011111001000101000010000101111001100011000011101012112222121111112122211222211221111112121212121112122212122112222121212211111111111", "positions_angstrom": [[1.113, 0.325, 12.815], [1.394, 6.51, 7.538], [8.62, 4.161, 5.281], [0.764, 6.826, 11.12], [8.257, 10.079, 8.821], [5.277, 7.773, 5.753], [3.845, 8.242, 6.321], [9.301, 0.424, 6.719], [5.07, 8.473, 10.186], [4.896, 7.31, 9.031], [1.675, 0.043, 8.907], [8.517, 4.153, 8.409], [9.757, 8.275, 7.452], [2.667, 0.768, 7.87], [8.412, -0.004, 10.41], [7.538, 2.871, 10.51], [6.376, 3.06, 11.661], [6.628, 7.547, 6.607], [4.521, 5.978, 9.837], [4.59, 0.619, 13.605], [4.311, 2.059, 10.187], [7.203, 4.734, 13.974], [4.367, 3.67, 6.324], [5.763, 9.07, 11.553], [9.81, 9.928, 11.0], [10.293, 5.547, 14.966], [10.236, 4.856, 13.508], [1.125, 8.275, 11.773], [2.022, 5.938, 6.156], [6.277, 7.185, 8.174], [7.064, 9.972, 11.13], [3.202, 4.806, 6.189], [3.911, 0.792, 6.859], [8.727, 9.536, 7.37], [6.658, 2.416, 9.264], [3.847, 7.892, 7.925], [0.858, 9.878, 11.56], [3.892, 2.138, 5.901], [4.679, 3.568, 7.913], [0.535, 7.675, 8.259], [0.061, 2.708, 6.45], [8.63, 4.475, 13.209], [7.195, 4.681, 5.951], [7.486, 8.92, 6.539], [1.434, 8.998, 8.503], [0.747, 5.16, 5.439], [0.674, 3.491, 13.55], [3.81, 9.864, 6.078], [10.473, 7.107, 9.705], [8.463, 1.598, 10.89], [6.226, 7.932, 12.551], [3.286, 0.578, 14.584], [7.202, 4.192, 7.489], [10.064, 4.243, 6.101], [3.602, 6.425, 12.545], [3.523, 5.721, 11.091], [5.148, 2.332, 8.842], [7.341, 6.294, 5.89], [0.371, 0.977, 8.705], [4.754, 2.83, 11.532], [1.943, 10.485, 10.479], [2.702, 7.331, 5.566], [9.688, 4.899, 7.552], [8.979, 2.593, 8.526], [5.714, 4.137, 5.473], [2.047, 6.0, 10.54], [3.821, 4.151, 11.48], [8.196, 4.316, 10.019], [9.943, 1.676, 7.574], [5.026, 4.016, 16.813], [5.21, 1.019, 7.855], [4.305, 2.092, 12.883], [10.285, 0.652, 22.464], [5.992, 0.63, 14.433], [3.005, 7.124, 18.097], [1.536, 3.045, 20.448], [3.288, 4.462, 20.929], [1.536, 1.8, 22.036], [8.541, 7.044, 22.039], [10.134, 5.384, 16.978], [6.788, 4.463, 20.928], [8.437, 2.676, 18.365], [10.603, 7.18, 17.779], [8.716, 8.193, 18.317], [4.704, 10.062, 12.367], [1.375, 1.677, 14.24], [5.454, 6.439, 17.735], [8.547, 8.294, 20.456], [1.667, 4.658, 16.875], [1.537, 5.573, 20.648], [10.288, 9.708, 20.942], [1.539, 8.294, 20.455], [1.585, 2.986, 18.173], [5.86, 5.212, 13.193], [10.291, 8.34, 22.418], [3.287, 8.342, 22.412], [8.537, 1.797, 22.034], [3.285, 3.095, 22.404], [6.743, 8.75, 15.361], [6.825, 5.127, 16.987], [10.286, 3.093, 22.409], [5.036, 0.324, 20.645], [10.278, 9.517, 18.864], [4.654, 9.286, 16.716], [6.754, 9.104, 18.532], [5.129, 1.236, 16.849], [4.812, 8.231, 18.336], [3.567, 5.457, 17.193], [5.039, 5.577, 20.64], [6.839, 3.38, 14.772], [6.784, 3.094, 22.4], [3.322, 4.244, 18.821], [3.285, 9.71, 20.938], [6.592, 10.235, 16.606], [3.292, 5.9, 22.457], [6.824, 4.112, 18.782], [8.539, 0.32, 20.649], [10.34, 4.254, 18.753], [1.436, 9.736, 16.771], [1.702, 1.926, 16.291], [3.286, 0.654, 22.46], [8.277, 6.394, 17.638], [1.535, 0.322, 20.651], [5.034, 3.05, 20.445], [6.786, 9.711, 20.937], [6.861, 1.543, 18.659], [6.788, 5.9, 22.456], [3.183, 1.752, 18.42], [8.543, 3.045, 20.447], [8.539, 5.573, 20.645], [10.206, 0.302, 16.764], [5.087, 2.584, 18.326], [5.035, 1.8, 22.03], [5.04, 7.046, 22.035], [10.288, 5.898, 22.461], [10.288, 4.46, 20.933], [8.748, 9.433, 16.81], [1.539, 7.045, 22.04], [8.067, 1.286, 16.319], [6.79, 8.342, 22.409], [3.253, 9.561, 18.856], [5.038, 8.299, 20.453], [6.784, 0.654, 22.458], [1.527, 8.497, 18.342], [4.175, 6.323, 15.348], [10.27, 1.736, 18.17], [3.88, 4.852, 13.913], [5.885, 7.395, 14.377], [0.113, 5.869, 12.268], [7.903, 1.658, 14.242], [8.593, 3.982, 16.804], [10.196, 0.959, 14.894], [7.252, 5.925, 15.101], [3.291, 0.415, 16.814]]}, "run_times": ["melt and quench of 2 cells with the learned potential PET-MAD, 64 runs (154 atoms): 2,175 to 4,203 s each on 4 vCPUs (AMD EPYC, Intel Xeon).", "r²SCAN relaxation, 128 runs (154 atoms): 75 to 1,168 s each on 16 vCPUs (AMD EPYC, Intel Xeon).", "HSE06 single point, 4 runs (154 atoms): 345 to 671 s each on 16 vCPUs (AMD EPYC, Intel Xeon)."]}